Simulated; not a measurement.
{"formula": "LaRuF6", "space_group": "Fm-3m", "property": "electric field gradients and quadrupole couplings", "method": {"name": "r²SCAN", "program": "dft", "known_error": "In our tests on 74 crystals, none a known magnet or with a U, 83 quadrupole couplings lay typically 10% from the measured ones, but small ones can be far off, and in four salts with nearly degenerate d orbitals Fe's Mössbauer splittings were mostly 1.6 to 3 times too large."}, "notes": ["The gradients are for atoms at rest. Vzz is the tensor's principal value of largest size. A coupling is the size of eQVzz/h, for the isotope's tabulated quadrupole moment Q (Stone, IAEA, INDC(NDS)-0833, 2021).", "The gradients are those of the magnetic state, whose order, uneven filling of the orbitals or slight distortion can give a site a gradient or an asymmetry that the structure's symmetry forbids. Where it makes a site's atoms differ, the largest is given. An NQR line leaves out the hyperfine field of that order, which would split it.", "The remaining notes are on the crystal's structure and ground state.", "r²SCAN can choose the wrong magnetic order, or give one to a crystal that really has none."], "caution": "The crystal's structure or ground state is in some doubt; see the notes after the results.", "values": {"sites": {"La": {"Vzz_1e21_V_per_m2": -5.65, "asymmetry": 0.0, "isotope": "139La", "quadrupole_coupling_size_MHz": 28.2, "highest_NQR_line_MHz": 6.03}, "Ru": {"Vzz_1e21_V_per_m2": -24.7, "asymmetry": 0.0, "isotope": "101Ru", "quadrupole_coupling_size_MHz": 275, "highest_NQR_line_MHz": 82.4}, "F": {"Vzz_1e21_V_per_m2": 12.1, "asymmetry": 0.32, "Vzz_axis": "along ⟨100⟩ (towards a neighbouring Ru)"}}}, "structure": {"cell": {"a": 8.636}, "sites": [["La", "4a", 0, 0, 0], ["Ru", "4b", 0.5, 0.5, 0.5], ["F", "24e", 0.2693, 0, 0]], "relaxed_in": "r²SCAN", "starting_structure": "a calculated one from the Alexandria database"}, "ground_state": {"method": "r²SCAN", "program": "dft", "energy_above_hull_meV_per_atom": 116, "magnetic_order": "antiferromagnetic"}, "notes_on_the_results": {"notes": ["By Löwdin's projections, F's p orbital along the axis of Vzz holds 1.74 electrons, and the two across it 1.93 each on average. These counts move charge from anions to cations, so they compare only between sites with like neighbours, and to about 0.03 electron. In our tests an imbalance of under 0.2 electron followed the gradient poorly.", "The remaining notes are on the crystal's structure and ground state.", "A distortion to a lower symmetry shifts atoms by up to 0.03 Å, which is averaged out in the structure that is given.", "Without a U, the gap in r²SCAN of a compound with moments on an open d shell can be several times too narrow.", "The ground state leaves out spin–orbit coupling, which is strong on Ru, and can change or remove the moments, and with them the order and any gap."]}, "run_times": {"this_property": ["r²SCAN single point with electric field gradients (16 atoms, 108 k-points, spin-polarised): 14 s on 16 vCPUs (AMD EPYC).", "r²SCAN single point (16 atoms, 108 k-points, spin-polarised): 18 s on 16 vCPUs (AMD EPYC).", "Together these used 8.5 vCPU-minutes."]}}